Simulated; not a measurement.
{"formula": "VPd5Al", "space_group": "P4/mmm", "property": "electric field gradients and quadrupole couplings", "method": {"name": "r²SCAN", "program": "our DFT code", "known_error": "In our tests on 74 crystals, none a known magnet or with a U, 83 quadrupole couplings lay typically 10% from the measured ones, but small ones can be far off, and in four salts with nearly degenerate d orbitals Fe's Mössbauer splittings were mostly 1.6 to 3 times too large."}, "notes": ["The gradients are for atoms at rest. Vzz is the tensor's principal value of largest size. A coupling is the size of eQVzz/h, for the isotope's tabulated quadrupole moment Q (Stone, IAEA, INDC(NDS)-0833, 2021). A site's number counts its element's sites in the structure's order.", "The gradients are those of the magnetic state, whose order, uneven filling of the orbitals or slight distortion can give a site a gradient or an asymmetry that the structure's symmetry forbids. Where it makes a site's atoms differ, the largest is given. An NQR line leaves out the hyperfine field of that order, which would split it.", "The remaining notes are on the crystal's structure and ground state.", "r²SCAN can give a metal moments that are too large, or that the real one lacks, and can choose the wrong order."], "caution": "Some of these results are doubtful; see the notes after them.", "values": {"sites": {"V": {"Vzz_1e21_V_per_m2": -0.83, "asymmetry": 0.0, "isotope": "51V", "quadrupole_coupling_size_MHz": 1.05, "highest_NQR_line_MHz": 0.225}, "Pd1": {"Vzz_1e21_V_per_m2": -9.1, "asymmetry": 0.0, "isotope": "105Pd", "quadrupole_coupling_size_MHz": 145, "highest_NQR_line_MHz": 43.6}, "Pd2": {"Vzz_1e21_V_per_m2": -5.99, "asymmetry": 0.22, "isotope": "105Pd", "quadrupole_coupling_size_MHz": 95.7, "highest_NQR_line_MHz": 28.4}, "Al": {"Vzz_1e21_V_per_m2": -0.54, "asymmetry": 0.0, "Vzz_axis": "along c", "isotope": "27Al", "quadrupole_coupling_size_MHz": 1.92, "highest_NQR_line_MHz": 0.576}}}, "structure": {"cell": {"a": 3.941, "c": 6.828}, "sites": [["V", "1a", 0, 0, 0], ["Pd", "1c", 0.5, 0.5, 0], ["Pd", "4i", 0, 0.5, 0.277], ["Al", "1d", 0.5, 0.5, 0.5]], "relaxed_in": "r²SCAN", "starting_structure": "a calculated one from the Alexandria database"}, "ground_state": {"method": "r²SCAN", "program": "our DFT code", "energy_above_hull_meV_per_atom": 50, "magnetic_order": "antiferromagnetic"}, "notes_on_the_results": {"notes": ["By Löwdin's projections, Al's p orbital along the axis of Vzz holds 0.79 electrons, and the two across it 0.73 each on average. These counts move charge from anions to cations, so they compare only between sites with like neighbours, and to about 0.03 electron. In our tests an imbalance of under 0.2 electron followed the gradient poorly.", "The gradient at Pd1 and Pd2 is what is left of large parts that cancel. In our repeats of gradients over 0.3 × 10²¹ V/m² that passed our other checks, our DFT code's and VASP's sizes differed by over a quarter at 3 of 36 sites of Pd and 12 of 55 of Pt.", "At V, Pd1 and Pd2, a coarser mesh of k-points may change the gradient by up to a quarter, or by 0.04 × 10²¹ V/m² where it is small."]}, "run_times": {"this_property": ["Our DFT code, r²SCAN single point with electric field gradients, 2 runs (14 atoms, spin-polarised): 40 s (490 k-points) and 83 s (864 k-points) on 16 vCPUs (AMD EPYC).", "Our DFT code, r²SCAN single point (14 atoms, 490 k-points, spin-polarised): 53 s on 16 vCPUs (AMD EPYC).", "Together these used 47 vCPU-minutes."]}}